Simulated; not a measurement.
{"formula": "ZrMo2O8", "space_group": "P-31c", "property": "surface energy and band edges", "of": {"face": "(0 0 0 1)", "termination": "3 O, with 3 Mo at 1.68 Å beneath it as cut"}, "method": {"name": "r²SCAN+rVV10 on a slab, with HSE06 for the band edges that are marked so", "program": "dft", "known_error": "In our tests on ten faces, ionisation energies were on average 0.4 eV off in HSE06 and 0.8 in r²SCAN, and up to 1.1 and 1.7 too low (MgO), and seven faces' affinities 0.3 and 0.4 eV off on average, and up to 0.9 and 1.2; the surface energy is untested."}, "notes": ["Layers, chains or molecules can stay where the learned potential left them, with forces under the limit, so the outer atoms' moves are unsure.", "The cut isn't flat, but goes round some atoms.", "The cut breaks no bond between nearest neighbours.", "The slab is bare and stoichiometric. A learned potential (PET-OMat) chose its cut and starting positions, from which r²SCAN+rVV10 relaxed it, with its middle held. A reconstruction may have been missed.", "The remaining notes are on the crystal's structure and ground state.", "A real form can lie above another if it is made at high pressure or temperature. DFT can also misrank two forms, as r²SCAN puts rutile above anatase, and hcp Co above bcc.", "In a wide-gap oxide of Ti, V, Nb, Ta, Mo or W, the gap in r²SCAN+rVV10 is typically 0 to 15% below the measured edge of absorption, by our tests."], "caution": "Some of these results are doubtful; see the notes after them.", "structure": {"cell": {"a": 10.121, "c": 11.394}, "sites": [["Zr", "2b", 0, 0, 0], ["Zr", "4f", "1/3", "2/3", 0.03], ["Mo", "12i", 0.0168, 0.343, 0.6534], ["O", "12i", 0.0049, 0.1699, 0.1054], ["O", "12i", 0.052, 0.3647, 0.8007], ["O", "12i", 0.1623, 0.4956, 0.1314], ["O", "12i", 0.1611, 0.5001, 0.5723]], "relaxed_in": "r²SCAN+rVV10", "starting_structure": "a calculated one from the Materials Project", "slab": {"atoms": 132, "thickness_A": 22.8, "surface_cell": {"a": 10.12, "b": 10.12, "gamma": 120.0}}}, "values": {"surface_energy_J_per_m2": 0.26, "cleavage_energy_meV_per_A2": 32.8, "ionisation_energy_eV": 9.12, "electron_affinity_eV": 5.62, "ionisation_energy_hse06_eV": 9.88, "electron_affinity_hse06_eV": 5.38, "gap_at_face_eV": 3.49, "tensile_surface_stress_averaged_over_directions_N_per_m": -0.1, "outer_atoms_move_out_from_slab_middle_A": {"O": -0.02}}, "ground_state": {"method": "r²SCAN+rVV10", "program": "dft", "energy_above_hull_meV_per_atom": 29, "magnetic_order": "none"}, "notes_on_the_results": {"notes": ["The surface stress isn't converged with thickness: a thinner slab gives 0.4 N/m.", "The remaining notes are on the crystal's structure and ground state.", "The crystal lies 29 meV per atom above another structure of this formula, a measured one (COD 1540280) in space group C2/c."]}, "run_times": {"this_property": ["The learned potential PET-OMat, first guess at the structure, which DFT may not use (66 atoms): 12 s on 4 vCPUs (AMD EPYC).", "The learned potential PET-OMat, screening and relaxations of candidate slabs, 2 runs: 2.6 min (at most 128 atoms, 1 face) and 19 min (at most 200 atoms, 10 faces) on 16 vCPUs (AMD EPYC).", "r²SCAN+rVV10 relaxation in a fixed cell (66 atoms, 4 k-points, cell with vacuum, 7 steps): 57 s on 4 vCPUs (Intel Xeon 6975P-C).", "r²SCAN+rVV10 relaxation in a fixed cell (132 atoms, 4 k-points, cell with vacuum, 7 steps): 62 s on 16 vCPUs (Intel Xeon Platinum 8488C).", "r²SCAN+rVV10 single point, 3 runs: from 20 s (66 atoms, 4 k-points, cell with vacuum) to 60 s (132 atoms, 4 k-points, cell with vacuum) on 4 vCPUs, summing to 1.7 min.", "r²SCAN+rVV10 single point (66 atoms, 4 k-points, cell with vacuum): 29 s on 16 vCPUs (Intel Xeon).", "r²SCAN+rVV10 single point with band energies (132 atoms, 4 k-points, bands at 6 k-points, cell with vacuum): 96 s on 16 vCPUs (Intel Xeon).", "r²SCAN+rVV10 single point with band energies (66 atoms, 2×2×2 k-mesh, bands at 1 k-point): 22 s on 4 vCPUs (Intel Xeon 6975P-C).", "HSE06 single point with band energies (66 atoms, 2×2×2 k-mesh, bands at 1 k-point): 39 s on 32 vCPUs (AMD EPYC).", "HSE06 single point (66 atoms, 4 k-points, cell with vacuum): 82 s on 16 vCPUs (Intel Xeon).", "Together these used 7.6 vCPU-hours."]}}